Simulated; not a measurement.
{"title": "InCl(g) → InCl*, on InAs(111)B-2×2", "sort": "adsorption of a growth species", "process": "epitaxy on InAs from the vapour, or its doping, pretreatment or contamination", "equation": "InCl(g) → InCl*", "surface": "InAs(111)B-2×2: one As trimer and one rest atom in each 2×2 unit. It is clean. In the equation, * marks a group on the surface.", "molecules": ["indium monochloride"], "series": [{"series": "adsorption of a growth species, as the reaction changes (crystal: InAs; face: (111)B-2×2; cover: none)", "what_changes": "the reaction", "here": "InCl(g) → InCl*"}, {"series": "adsorption of a growth species, as the crystal changes (reaction: InCl(g) → InCl*; face: (111)B-2×2; cover: none)", "what_changes": "the crystal", "here": "InAs"}, {"series": "adsorption of a growth species, as the face changes (reaction: InCl(g) → InCl*; crystal: InAs; cover: none)", "what_changes": "the face", "here": "(111)B-2×2"}], "method": {"slab": "The slab has 6 atomic layers, and was built at the bulk's r²SCAN+rVV10 lattice constants. Its lowest two layers are held, as is the underside's ending of H on three dangling bonds in four and AsH₃ on the fourth. The top's reconstruction and cover were chosen, and weren't tested against others. For this record DFT relaxed all but the 45 held atoms of the slab's 102 (In₃₆As₄₈H₁₈), in a periodic cell of 14.90 by 14.90 Å at 60° (1.92 nm²) that is 27.5 Å high.", "dft": "Plane-wave PAW DFT in our DFT code, with a cutoff of 510 eV (around which the plane waves fade out), a 2×2 mesh of k-points shifted from Γ by 0.5 and 0.5 of a step, Gaussian smearing of 0.02 eV and a dipole correction. Each gas is one molecule in a box, at the same cutoff. Structures were converged on r²SCAN+rVV10's own forces, to 0.03 eV/Å unless a doubt says otherwise, by our optimiser, in which a learned potential only chooses the next point. Each energy is then a single point with a search for lower electronic states, magnetic ones included. The values in HSE06-D3(BJ), rev-vdW-DF2, RPBE and ωB97M-V are such single points on r²SCAN+rVV10's structures, and not those methods' own minima or saddles. RPBE has no dispersion term, so can put a state that dispersion binds, as it does a large adsorbed molecule, far too high.", "search": "Where a state's sites or forms were searched, that was done with the potential PET-MAD (PET-MAD-S 1.6, learned from r²SCAN without spin), with D3(BJ) added. DFT relaxed the lowest few, and its lowest is given, passing over any that were seen to have split or swapped atoms. A lower form may exist."}, "known_errors": ["This sort of step hasn't been checked against measurements. Where 17 of our saddles' energies from the gas were set against experiments, mostly for small molecules on silicon and metals, r²SCAN+rVV10 was off by 0.38 eV on average (70% of their mean size), and too low in 16. On the same structures the error was 0.30 eV (55%) in rev-vdW-DF2, 0.28 eV (51%) in RPBE.", "On our structures, mostly of non-metals, VASP's single points repeated 133 of r²SCAN+rVV10's barriers to 0.008 eV on average (1% of their mean size), and 159 reaction energies to 0.012 eV (1%). A finer k-mesh moved such values by under 0.01 eV on average (under 1%), and by 0.17 eV at most.", "Energies are electronic ones, extrapolated to no smearing, with no zero-point, thermal or entropy terms and no spin–orbit coupling. They hold for this slab and coverage, and the slab's size wasn't varied for this case."], "values": [{"quantity": "adsorption energy", "definition": "The energy with the molecule in the lowest place that was found, less that of the surface and the molecule apart, so it's negative where it binds. No path from the gas was calculated.", "eV": {"r²SCAN+rVV10": -0.84, "HSE06-D3(BJ)": -1.07, "rev-vdW-DF2": -0.69, "RPBE": 0.07, "ωB97M-V": -0.8}, "agreement": "The slab's 4 methods with dispersion agree on the sign, and span 0.38 eV, or 45% of r²SCAN+rVV10's value. RPBE, without dispersion, has the opposite sign to r²SCAN+rVV10."}], "states": {"about": "All of these are r²SCAN+rVV10's, unless a key names another method. An atom's number is its place in the cell, and a bonded neighbour is any atom within about 1.3 times the sum of the covalent radii, which at a saddle can be a mere contact. Bader's charges are left out where their basins were doubtful, and on a slab with covalent bonds between like atoms, where their signs can mislead. Löwdin's are on another scale, and are too positive by the electrons that their orbitals miss, as their mean shows. A slab's gap and edges are those of the whole thin slab at its k-points, surface states and underside included, so they aren't the material's own. Those points omit Γ, so they can overstate even the slab's gap, and serve only to compare states. Where a molecule has no bound empty level, its LUMO is a state of its box. The dipole is the whole cell's, and is positive where its positive end is on top.", "each": [{"state": "the surface", "formula": "In₃₆As₄₈H₁₈", "forms_relaxed_by_dft": 1, "loewdin_charges_e": {"mean of all atoms": 0.03}, "gap_eV": {"r²SCAN+rVV10": 1.38, "HSE06-D3(BJ)": 1.68}, "band_edges_from_the_vacuum_eV": {"r²SCAN+rVV10": {"highest_filled": -5.44, "lowest_empty": -4.07}, "HSE06-D3(BJ)": {"highest_filled": -5.61, "lowest_empty": -3.92}}, "dipole_e_Å": -1.61}, {"state": "InCl in the gas", "formula": "InCl", "bonded_neighbours_Å": {"In1": "Cl2 2.41", "Cl2": "In1 2.41"}, "loewdin_charges_e": {"In1": 0.46, "Cl2": -0.4, "mean of all atoms": 0.03}, "homo_lumo_gap_eV": {"r²SCAN+rVV10": 4.3, "HSE06-D3(BJ)": 4.72}}, {"state": "InCl on the surface", "formula": "In₃₇As₄₈H₁₈Cl", "forms_relaxed_by_dft": 8, "bonded_neighbours_Å": {"In103": "Cl104 2.58, As2 2.96", "Cl104": "In103 2.58"}, "loewdin_charges_e": {"In103": 0.27, "Cl104": -0.4, "mean of all atoms": 0.03}, "gap_eV": {"r²SCAN+rVV10": 1.36, "HSE06-D3(BJ)": 1.66}, "band_edges_from_the_vacuum_eV": {"r²SCAN+rVV10": {"highest_filled": -5.47, "lowest_empty": -4.11}, "HSE06-D3(BJ)": {"highest_filled": -5.62, "lowest_empty": -3.96}}, "dipole_e_Å": -1.65, "positions_Å": "As2 12.36 0.06 17.47; In103 11.71 -0.87 20.21; Cl104 13.78 -2.34 19.76"}]}, "run_times": ["relaxations with the learned potential PET-MAD and D3(BJ) (104 atoms): 180 s on 8 vCPUs (Intel Xeon).", "r²SCAN+rVV10 relaxation in our DFT code, with the learned potential PET-MAD choosing the steps, 9 runs (102 to 104 atoms): 122 to 514 s each on 16 vCPUs (AMD EPYC, Intel Xeon).", "r²SCAN+rVV10 single point in our DFT code, with a search for lower electronic states, 9 runs (102 to 104 atoms): 202 to 759 s each on 16 vCPUs (AMD EPYC, AMD EPYC 9755, Intel Xeon, Intel Xeon Platinum 8488C).", "rev-vdW-DF2 single point in our DFT code, with a search for lower electronic states, 2 runs (102 to 104 atoms): 186 to 546 s each on 16 vCPUs (Intel Xeon).", "RPBE single point in our DFT code, with a search for lower electronic states, 2 runs (102 to 104 atoms): 159 to 188 s each on 16 vCPUs (Intel Xeon).", "HSE06-D3(BJ) single point in our DFT code, with a search for lower electronic states, 2 runs (102 to 104 atoms): 37 to 38 s each on one H100.", "ωB97M-V single point in our DFT code, with a search for lower electronic states, 2 runs (102 to 104 atoms): 127 to 145 s each on one H100.", "r²SCAN+rVV10 relaxation of a molecule in our DFT code, with the learned potential PET-MAD choosing the steps (2 atoms): 14 s on 8 vCPUs (AMD EPYC).", "r²SCAN+rVV10 single point of a molecule in our DFT code, with a search for lower electronic states (2 atoms): 13 s on 8 vCPUs (AMD EPYC).", "rev-vdW-DF2 single point of a molecule in our DFT code, with a search for lower electronic states (2 atoms): 12 s on 8 vCPUs (AMD EPYC).", "RPBE single point of a molecule in our DFT code, with a search for lower electronic states (2 atoms): 6 s on 8 vCPUs (AMD EPYC).", "HSE06-D3(BJ) single point of a molecule in our DFT code, with a search for lower electronic states (2 atoms): 11 s on 8 vCPUs (AMD EPYC).", "ωB97M-V single point of a molecule in our DFT code, with a search for lower electronic states (2 atoms): 19 s on 8 vCPUs (AMD EPYC)."]}